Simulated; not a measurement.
{"formula": "NaTaN2", "space_group": "R-3m", "property": "electric field gradients and quadrupole couplings", "method": {"name": "r²SCAN", "program": "dft", "known_error": "In our tests on 74 crystals, 83 quadrupole couplings of various elements lay typically 10% from the measured ones, and within 25% four times in five, though small ones can be far off."}, "notes": ["The gradients are for atoms at rest. Vzz is the tensor's principal value of largest size. A coupling is the size of eQVzz/h, for the isotope's tabulated quadrupole moment Q (Stone, IAEA, INDC(NDS)-0833, 2021).", "Spin–orbit coupling is left out, which can move the gradients at and beside Ta. In our tests it moved some heavy elements' by next to nothing, and Bi's in Bi₂Se₃ by over half.", "The remaining notes are on the crystal's structure and ground state.", "The gap in r²SCAN is typically 20 to 30% too narrow, by our tests."], "caution": "The crystal's structure or ground state is in some doubt; see the notes after the results.", "structure": {"cell": {"a": 3.121, "c": 16.905}, "sites": [["Na", "3a", 0, 0, 0], ["Ta", "3b", 0, 0, 0.5], ["N", "6c", 0, 0, 0.231]], "relaxed_in": "r²SCAN", "starting_structure": "a calculated one from the Materials Project"}, "values": {"sites": {"Na": {"Vzz_1e21_V_per_m2": -1.02, "asymmetry": 0.0, "Vzz_axis": "along c", "isotope": "23Na", "quadrupole_coupling_size_MHz": 2.57, "highest_NQR_line_MHz": 1.29}, "Ta": {"Vzz_1e21_V_per_m2": 7.27, "asymmetry": 0.0, "isotope": "181Ta", "quadrupole_coupling_size_MHz": 557, "highest_NQR_line_MHz": 119}, "N": {"Vzz_1e21_V_per_m2": 0.52, "asymmetry": 0.0, "isotope": "14N", "quadrupole_coupling_size_MHz": 0.258, "highest_NQR_line_MHz": 0.193}}}, "ground_state": {"method": "r²SCAN", "program": "dft", "energy_above_hull_meV_per_atom": 0, "magnetic_order": "none"}, "notes_on_the_results": {"notes": ["The remaining notes are on the crystal's structure and ground state.", "Learned potentials relaxed some other structures of this formula and put them higher, and DFT didn't calculate them, so one may still be lower."]}, "run_times": {"this_property": ["r²SCAN single point with electric field gradients (4 atoms, 864 k-points): 4 s on 4 vCPUs (AMD EPYC)."]}}